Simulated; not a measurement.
{"formula": "CsTm(SeO3)Cl2", "space_group": "P2_1/c", "property": "band gap under pressure", "method": {"name": "r²SCAN, from cells of slightly less and more volume with the shape and atoms relaxed, at 0 K", "program": "our DFT code", "known_error": "In our tests of r²SCAN on nine mostly stiff crystals without moments, the gap's dE/d ln V was on average 1.0 eV from the measured one and its dE/dP 7 meV per GPa, though a soft crystal's error per GPa can be many times that; none of those tests used our PAW files with 4f in the core."}, "notes": ["With 4f held in the core, the band edges are those of the other electrons, and the real crystal may have a 4f level between them.", "The remaining notes are on the crystal's structure and ground state.", "Tm is calculated as trivalent, with its 4f electrons held in the core, so their moment and levels are left out. Its PAW file is pslibrary's, regenerated with an added f projector that was set by agreement with VASP.", "Tm's empty 4f level may really lie below the conduction band, and narrow the gap.", "The gap in r²SCAN is usually too narrow, unless a real 4f level lies inside it."], "caution": "Some of these results are doubtful; see the notes after them.", "values": {"gap_slope_with_pressure_meV_per_GPa": -52.6, "gap_slope_with_log_volume_eV": 1.11, "least_direct_gap_slope_with_log_volume_eV": 1.0, "hydrostatic_bulk_modulus_GPa": 21.1}, "structure": {"cell": {"a": 6.568, "b": 6.87, "c": 17.923, "beta": 102.55}, "sites": [["Cs", "4e", 0.2471, 0.2069, 0.0564], ["Tm", "4e", 0.136, 0.6696, 0.2573], ["Se", "4e", 0.3621, 0.1753, 0.2928], ["Cl", "4e", 0.1184, 0.6844, 0.1109], ["Cl", "4e", 0.2278, 0.6473, 0.4061], ["O", "4e", 0.1774, 0.1541, 0.754], ["O", "4e", 0.183, -0.0074, 0.265], ["O", "4e", 0.4867, 0.6643, 0.271]], "relaxed_in": "r²SCAN", "starting_structure": "a measured one from the Crystallography Open Database"}, "ground_state": {"method": "r²SCAN", "program": "our DFT code", "energy_above_hull_meV_per_atom": 0, "band_gap_eV": 4.96, "magnetic_order_without_4f_moments": "none"}, "notes_on_the_results": {"notes": ["With 2% less and more volume (steps of 0.02 in ln V), and the shape and atoms relaxed, the pressure changes by +0.44 and −0.40 GPa, which is a bulk modulus of 21.1 GPa. Each 1% of volume changes a by 0.10%, b by 0.15% and c by 0.82%, and the angles too.", "The r²SCAN gap changes by −24 meV when squeezed and by +20 meV when stretched, so dE/d ln V is 1.11 eV and dE/dP is −52.6 meV per GPa.", "The least direct gap changes by −22 meV when squeezed and by +18 meV when stretched, so its dE/d ln V is 1.00 eV and its dE/dP is −47.4 meV per GPa.", "A slope of under 1 eV in the volume is within the method's error, so even its sign is unsure."]}, "run_times": {"this_property": ["Our DFT code, r²SCAN relaxation in a fixed cell, 7 runs (32 atoms, 60 k-points): from 49 s to 1.7 min (both of those: 5 steps) on 16 vCPUs, summing to 8.1 min.", "Our DFT code, r²SCAN single point with band energies, 3 runs (32 atoms, 12 k-points, bands at 40 k-points): 29 to 44 s each on 16 vCPUs (Intel Xeon), summing to 1.8 min.", "Together these used 2.6 vCPU-hours."]}}